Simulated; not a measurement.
{"reaction": "Sb(nPr)Cl2 → SbCl2 + nPr", "what": "Loss of nPr from dichloro(propyl)antimony as a radical, in the gas", "ligands": {"nPr": "propyl"}, "about": "Each species is calculated as one uncharged molecule in vacuum, in its lowest form found, whatever its form in a real solid, liquid or vapour. Molecules are chosen to fill series, and some have never been made.", "series": ["Loss of nPr from M(nPr)Cl2 as a radical, in the gas", "Loss of X from SbCl2X as a radical, in the gas", "Loss of nPr from Sb(nPr)Z2 as a radical, in the gas"], "method": {"program": "The DFT code, in Gaussian basis sets, with all electrons and scalar relativity (X2C).", "structures": "Shapes, conformers and spins were searched with the learned potential OrbMol-v2. The lowest few of each spin were then relaxed in PBE0-D3(BJ), which also gave the harmonic vibrations. That used x2c-TZVPPall on C and H, and the energies' basis on other atoms.", "energies": "Single points on those structures, each with a search for lower electronic states, in x2c-TZVPPall (quadruple zeta from K on) with added diffuse functions, and with no counterpoise correction. Open shells are unrestricted, and so is a singlet where that lowers it. Each species has the spin that is lowest in ωB97M-V, which is the main method. ωB97M(2) is a double hybrid.", "CCSD(T)": "On restricted Hartree–Fock orbitals, in x2c-TZVPPall, plus MP2's change on going to x2c-QZVPPall with added diffuse functions. Hf to Hg instead have cc-pwCVTZ-PP and cc-pwCVQZ-PP, with core potentials. The valence is correlated, with any shells just under it, and the rest is frozen. It isn't extrapolated to a complete basis.", "thermal_terms": "An ideal gas at 1 bar, of rigid rotors with PBE0-D3(BJ)'s unscaled harmonic vibrations. The entropy of modes under about 100 cm⁻¹ is damped by Grimme's formula. Only one conformer counts, so entropies and free energies of floppy molecules are rough. All the methods share these terms, and the spin–orbit shift.", "charges_and_bond_orders": "Intrinsic charges and spin populations come from the DFT code's own form of intrinsic atomic orbitals, and bond orders are Wiberg–Mayer indices in similar orbitals.", "spin_orbit_coupling": "Its shift is that of self-consistent two-component PBE0, in a triple-zeta basis with spin–orbit core potentials on heavy atoms. A light degenerate radical has its first-order lowering instead, and a free F, Cl or Br atom has its hydride's shift plus that lowering (an atom's from the DFT code's built-in PBE atom)."}, "check_against_measurements": "On 36 measured main-group bond enthalpies (nearly all to H, halogens or alkyls, and none of them to Ga or In), ωB97M-V is off by a mean of 10 kJ/mol (3.1%), and passes the marks that were set beforehand. Its changes between like molecules are 18% off, and 40 of the 40 clear ones have the right sign. The other methods' mean errors are PBE0-D3(BJ) 4.7% on 39, r²SCAN-D4 5.4% on 39, ωB97M(2) 3.3%, CCSD(T) 3.3% on 38. Cases that the two ωB97M functionals were probably fitted to don't count for those.", "check_of_the_search": "Of 139 random reactions that were searched again, with 2.5 times the effort and other random starts, 0 of 263 species and 2 of 32 saddles came out over 4 kJ/mol lower. The largest fall in a barrier was 41 kJ/mol (13%). The reaction enthalpies moved by a mean of 0.1 kJ/mol (0.04%). That leaves out 1 whose repeat hadn't ended.", "products_less_reactants": {"enthalpy_at_298_K_kJ_per_mol": {"ωB97M-V": 235.9, "PBE0-D3(BJ)": 230.6, "r²SCAN-D4": 214.1, "ωB97M(2)": 245.3, "CCSD(T)": 241.8}, "agreement": "The 5 values agree on its sign. They span 31 kJ/mol, or 13% of ωB97M-V's.", "its_parts_kJ_per_mol": {"ωB97M-V electronic energy": 249.6, "spin–orbit shift": -1.0, "PBE0-D3(BJ) zero-point energy": -15.2, "heating to 298 K": 2.4}, "PBE0-D3(BJ)_entropy_at_298_K_J_per_mol_K": 186, "ωB97M-V_Gibbs_energy_at_1_bar_kJ_per_mol": {"298 K": 180, "500 K": 141, "700 K": 102}, "D3(BJ)_dispersion's_part_of_PBE0's_value_kJ_per_mol": 15.3}, "the_broken_bond_in_PBE0-D3(BJ)": {"ligand": "nPr", "distances_Å": {"Sb–C": 2.156}, "bond_order": 0.92, "relaxed_force_constant_N_per_m": 196, "ligand's_intrinsic_charge_e": -0.18, "ligand's_Bader_charge_e": -0.27, "electronic_energy_to_part_the_unrelaxed_fragments_kJ_per_mol": 271, "their_relaxation_afterwards_kJ_per_mol": {"the rest": 0, "the ligand": -27}}, "ceilings_on_the_rate": {"method": "A rough ceiling, as no path was searched: the equilibrium constant, times the rate at which the two products would rejoin if every collision of hard spheres 5 Å across did so, and at most kT/h. A barrier to rejoining, a change of spin or the need to line up makes the real rate lower, perhaps by powers of ten. It's the forward rate alone, in the high-pressure limit, so a small molecule at a reactor's pressure can be far slower, and a surface far faster. The rates aren't checked against measurements, and an error of 10 kJ/mol changes one 8-fold at 300 °C. The methods share their entropies, whose error can be tenfold too, and isn't in the spread.", "200 °C": {"log10_of_the_rate_per_s": {"ωB97M-V": -6.3, "PBE0-D3(BJ)": -5.8, "r²SCAN-D4": -3.9, "ωB97M(2)": -7.4, "CCSD(T)": -7.0}, "spread_across_methods_in_powers_of_ten": 3.5, "in_ωB97M-V": {"set_by": "the products' parting", "ΔH_kJ_per_mol": 235, "log10_of_the_prefactor_of_exp(−ΔH/RT)_per_s": 19.6}}, "300 °C": {"log10_of_the_rate_per_s": {"ωB97M-V": -1.8, "PBE0-D3(BJ)": -1.3, "r²SCAN-D4": 0.2, "ωB97M(2)": -2.7, "CCSD(T)": -2.3}, "spread_across_methods_in_powers_of_ten": 2.8, "in_ωB97M-V": {"set_by": "the products' parting", "ΔH_kJ_per_mol": 234, "log10_of_the_prefactor_of_exp(−ΔH/RT)_per_s": 19.6}}, "400 °C": {"log10_of_the_rate_per_s": {"ωB97M-V": 1.4, "PBE0-D3(BJ)": 1.8, "r²SCAN-D4": 3.1, "ωB97M(2)": 0.7, "CCSD(T)": 0.9}, "spread_across_methods_in_powers_of_ten": 2.4, "in_ωB97M-V": {"set_by": "the products' parting", "ΔH_kJ_per_mol": 233, "log10_of_the_prefactor_of_exp(−ΔH/RT)_per_s": 19.5}}}, "species": [{"species": "Sb(nPr)Cl2", "name": "dichloro(propyl)antimony", "formula": "C3H7Cl2Sb", "spin": "singlet", "starts_relaxed": {"by the learned potential": 32, "by DFT, until clearly higher": 3}, "in_PBE0-D3(BJ)": {"bonds_to_the_centre": [{"ligand": "nPr", "count": 1, "distances_Å": {"Sb–C": 2.156}, "bond_order": 0.92, "relaxed_force_constant_N_per_m": 196, "ligand's_intrinsic_charge_e": -0.18}, {"ligand": "Cl", "count": 2, "distances_Å": {"Sb–Cl": 2.355}, "bond_order": 0.83, "relaxed_force_constant_N_per_m": 204, "ligand's_intrinsic_charge_e": -0.39}], "angles_degrees": {"C–Sb–Cl": [93, 94], "Cl–Sb–Cl": [99]}, "centre's_charge_e": {"intrinsic": 0.95, "Bader": 1.4}, "dipole_moment_D": 3.46, "highest_filled_level_eV": -7.37, "orbital_gap_eV": 5.84, "zero_point_energy_kJ_per_mol": 252.0, "entropy_at_298_K_J_per_mol_K": 411, "strongest_harmonic_infrared_bands_[cm⁻¹,km/mol]": [[351, 70], [364, 39], [3042, 32], [3102, 43], [3128, 30]], "atoms_Å": "Sb 0.000 0.000 0.000; C -0.314 -3.354 0.780; C -1.581 -2.642 0.335; C -1.636 -1.184 0.755; H -0.340 -4.413 0.519; H 0.577 -2.933 0.302; H -0.174 -3.279 1.861; H -2.452 -3.158 0.751; H -1.680 -2.709 -0.751; H -2.538 -0.682 0.401; H -1.596 -1.074 1.843; Cl -0.568 -0.364 -2.256; Cl -1.140 2.030 0.335"}}, {"species": "SbCl2", "name": "antimony dichloride", "formula": "Cl2Sb", "spin": "doublet", "⟨S²⟩_in_ωB97M-V": 0.754, "starts_relaxed": {"by the learned potential": 8, "by DFT, until clearly higher": 3}, "in_PBE0-D3(BJ)": {"bonds_to_the_centre": [{"ligand": "Cl", "count": 2, "distances_Å": {"Sb–Cl": 2.336}, "bond_order": 0.94, "relaxed_force_constant_N_per_m": 220, "ligand's_intrinsic_charge_e": -0.35}], "angles_degrees": {"Cl–Sb–Cl": [98]}, "centre's_charge_e": {"intrinsic": 0.7, "Bader": 1.08}, "centre's_intrinsic_spin_population": 0.9, "dipole_moment_D": 2.43, "highest_filled_level_eV": -6.36, "orbital_gap_eV": 3.0, "zero_point_energy_kJ_per_mol": 5.2, "entropy_at_298_K_J_per_mol_K": 310, "strongest_harmonic_infrared_bands_[cm⁻¹,km/mol]": [[126, 2], [361, 79], [379, 32]], "atoms_Å": "Sb 0.000 0.000 0.000; Cl 1.176 -1.853 0.801; Cl -2.117 -0.566 0.812"}}, {"species": "nPr", "name": "propyl radical", "formula": "C3H7", "smiles": "[CH2]CC", "spin": "doublet", "⟨S²⟩_in_ωB97M-V": 0.753}], "run_times": ["search over shapes, conformers and spins, with the learned potential OrbMol-v2, 3 runs (3 to 13 atoms): 16 to 54 s each on 4 vCPUs (AMD EPYC).", "PBE0-D3(BJ) relaxations and vibrations, in the DFT code (13 atoms): 154 s on 8 vCPUs (AMD EPYC).", "single points in four functionals, with PBE0's charges and bond orders, in the DFT code (13 atoms): 83 s on 8 vCPUs (AMD EPYC).", "PBE0-D3(BJ) relaxations and vibrations, in the DFT code, 2 runs (3 to 10 atoms): 15 to 115 s each on 4 vCPUs (AMD EPYC).", "single points in four functionals, with PBE0's charges and bond orders, in the DFT code, 2 runs (3 to 10 atoms): 29 to 35 s each on 4 vCPUs (AMD EPYC).", "PBE0 single points without and with spin–orbit coupling, in the DFT code, 3 runs (3 to 13 atoms): 13 to 19 s each on 4 vCPUs (AMD EPYC).", "CCSD(T) in a triple-zeta basis, and MP2 in a quadruple-zeta one, in the DFT code (13 atoms): 101 s on 16 vCPUs (AMD EPYC).", "CCSD(T) in a triple-zeta basis, and MP2 in a quadruple-zeta one, in the DFT code, 2 runs (3 to 10 atoms): 17 to 22 s each on 8 vCPUs (AMD EPYC).", "PBE0-D3(BJ) single points of the two unrelaxed fragments, in the DFT code (3 atoms): 7 s on 4 vCPUs (AMD EPYC)."]}